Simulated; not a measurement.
{"formula": "Eu2Te4O11", "space_group": "C2/c", "property": "electric field gradients and quadrupole couplings", "method": {"name": "r²SCAN", "program": "dft", "known_error": "In our tests on 74 crystals, none a known magnet or with a U, 83 quadrupole couplings lay typically 10% from the measured ones, but small ones can be far off, and in four salts with nearly degenerate d orbitals Fe's Mössbauer splittings were mostly 1.6 to 3 times too large."}, "notes": ["The gradients are for atoms at rest. Vzz is the tensor's principal value of largest size. A coupling is the size of eQVzz/h, for the isotope's tabulated quadrupole moment Q (Stone, IAEA, INDC(NDS)-0833, 2021). A site's number counts its element's sites in the structure's order.", "Spin–orbit coupling is left out, which can move the gradients at and beside Eu and Te. In our tests it moved some heavy elements' by next to nothing, and Bi's in Bi₂Se₃ by over half.", "The gradients are those of the magnetic state, whose order, uneven filling of the orbitals or slight distortion can give a site a gradient or an asymmetry that the structure's symmetry forbids. Where it makes a site's atoms differ, the largest is given. An NQR line leaves out the hyperfine field of that order, which would split it.", "The remaining notes are on the crystal's structure and ground state.", "r²SCAN puts Eu's filled 4f levels too high, which narrows the gap of a compound of divalent Eu or closes it, and its volume can be 5% too small. It also binds trivalent Eu too weakly, by about 0.6 eV for each Eu atom beyond its usual error, in our test against measurement.", "Beside the open 4f shell of trivalent Ce, Eu or Yb, the gap in r²SCAN usually opens at the 4f levels, and was 4 to 8 times too narrow in our tests on five oxides.", "r²SCAN can choose the wrong magnetic order, or give one to a crystal that really has none."], "caution": "The crystal's structure or ground state is in some doubt; see the notes after the results.", "structure": {"cell": {"a": 12.555, "b": 5.208, "c": 16.286, "beta": 105.61}, "sites": [["Eu", "8f", 0.1189, 0.2462, 0.0373], ["Te", "8f", 0.1193, 0.2222, 0.6998], ["Te", "8f", 0.1312, 0.2214, 0.3745], ["O", "4e", 0, 0.6486, 0.25], ["O", "8f", 0.023, 0.0866, 0.5988], ["O", "8f", 0.0715, 0.3873, 0.4537], ["O", "8f", 0.1473, 0.4495, 0.1694], ["O", "8f", 0.2087, 0.0386, 0.9463], ["O", "8f", 0.2461, 0.0657, 0.6263]], "relaxed_in": "r²SCAN", "starting_structure": "a measured one from the Crystallography Open Database"}, "values": {"sites": {"Eu": {"Vzz_1e21_V_per_m2": null}, "Te1": {"Vzz_1e21_V_per_m2": -50.2, "asymmetry": 0.54}, "Te2": {"Vzz_1e21_V_per_m2": -45.3, "asymmetry": 0.14}, "O1": {"Vzz_1e21_V_per_m2": 11.1, "asymmetry": 0.34, "Vzz_axis": "at 20° to its shortest bond (to Te)", "isotope": "17O", "quadrupole_coupling_size_MHz": 6.86, "highest_NQR_line_MHz": 2.01}, "O2": {"Vzz_1e21_V_per_m2": 11.0, "asymmetry": 0.08, "Vzz_axis": "towards a neighbouring Te", "isotope": "17O", "quadrupole_coupling_size_MHz": 6.79, "highest_NQR_line_MHz": 2.03}, "O3": {"Vzz_1e21_V_per_m2": 12.1, "asymmetry": 0.19, "Vzz_axis": "towards a neighbouring Te", "isotope": "17O", "quadrupole_coupling_size_MHz": 7.48, "highest_NQR_line_MHz": 2.23}, "O4": {"Vzz_1e21_V_per_m2": 11.9, "asymmetry": 0.07, "Vzz_axis": "towards a neighbouring Te", "isotope": "17O", "quadrupole_coupling_size_MHz": 7.36, "highest_NQR_line_MHz": 2.21}, "O5": {"Vzz_1e21_V_per_m2": 11.0, "asymmetry": 0.2, "Vzz_axis": "towards a neighbouring Te", "isotope": "17O", "quadrupole_coupling_size_MHz": 6.83, "highest_NQR_line_MHz": 2.03}, "O6": {"Vzz_1e21_V_per_m2": 10.2, "asymmetry": 0.54, "Vzz_axis": "towards a neighbouring Te", "isotope": "17O", "quadrupole_coupling_size_MHz": 6.33, "highest_NQR_line_MHz": 1.81}}}, "ground_state": {"method": "r²SCAN", "program": "dft", "energy_above_hull_meV_per_atom": 0, "magnetic_order": "ferromagnetic", "kind_of_order_is_decided_in_this_method": false}, "notes_on_the_results": {"notes": ["In 10²¹ V/m², Vzz comes out as −5.99 (asymmetry 0.44) at Eu. That isn't given as a value, since the f shell isn't half full, and this calculation can't be relied on for which of its orbitals are filled.", "By Löwdin's projections, O1's p orbital along the axis of Vzz holds 1.47 electrons, and the two across it 1.81 each on average; O3's p orbital along the axis of Vzz holds 1.45 electrons, and the two across it 1.77 each on average; O4's p orbital along the axis of Vzz holds 1.45 electrons, and the two across it 1.78 each on average. These counts move charge from anions to cations, so they compare only between sites with like neighbours, and to about 0.03 electron. In our tests such counts followed large changes of a gradient, but not always those of about 10%.", "The remaining notes are on the crystal's structure and ground state.", "Its Eu has a moment of about 6 μB, which marks it as trivalent, or nearly so. The real trivalent ion has no moment in its ground state, since its orbital moment, which is left out here, cancels its spin. r²SCAN also puts its one empty majority-spin 4f level at or just above the Fermi level, which closes any real gap or makes it far too narrow.", "The magnetic order is undecided, since the lowest states are too close to rank with confidence.", "The gap depends on the order: in r²SCAN and on the same k-points, another state, with opposed spins and no net moment, has a gap that is 0.06 eV wider.", "The ground state's band edges weren't searched for again with spin–orbit coupling, so its gap with that may be too wide."]}, "run_times": {"this_property": ["r²SCAN single point with electric field gradients (34 atoms, 120 k-points, spin-polarised): 4.9 min on 16 vCPUs (AMD EPYC).", "r²SCAN single point (34 atoms, 120 k-points, spin-polarised): 5.6 min on 16 vCPUs (AMD EPYC).", "Together these used 2.8 vCPU-hours."]}}